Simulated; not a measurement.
{"formula": "Ba2CuSi2O7", "space_group": "P-42_1m", "property": "altermagnetism and spin splitting", "method": {"name": "r²SCAN", "program": "dft", "known_error": "Its classing of a given order agreed with a second analysis for all 137 antiferromagnets in our tests, and r²SCAN overstated the largest splitting by 40% in the one metal that we set against photoemission (Yang et al., arXiv:2405.12575)."}, "notes": ["A mean splitting is over a k-mesh with points where symmetry allows no splitting, which in our tests made it typically 5% too low, and can hide most of a small one.", "The search can miss an order that alternates from cell to cell, which would be no altermagnet. In our tests on 166 altermagnets that such a search had put below all other sorts of order, a missed one cut that lead by over 25% in a quarter of them, and lay below the altermagnet in two.", "The remaining notes are on the crystal's structure and ground state.", "r²SCAN can choose the wrong magnetic order, or give one to a crystal that really has none."], "caution": "The crystal's structure or ground state is in some doubt; see the notes after the results.", "values": {"is_altermagnet": true, "largest_spin_moment_within_a_sphere_μB": 0.68, "wave_type": "g", "mean_splitting_in_the_top_1_eV_of_filled_states_eV": 0.002, "mean_splitting_in_the_bottom_1_eV_of_empty_states_eV": 0.0, "largest_splitting_in_those_filled_states_eV": 0.04, "is_clearly_below_other_sorts_of_order": false, "best_other_order_less_best_altermagnet_meV_per_magnetic_atom": 0.1}, "structure": {"cell": {"a": 8.33, "c": 5.282}, "sites": [["Ba", "4e", 0.1671, 0.6671, 0.4916], ["Cu", "2a", 0, 0, 0], ["Si", "4e", 0.3658, 0.8658, 0.0235], ["O", "2c", 0, 0.5, 0.8718], ["O", "4e", 0.3662, 0.8662, 0.7202], ["O", "8f", 0.0789, 0.1974, 0.8459]], "relaxed_in": "r²SCAN", "starting_structure": "a measured one from the Crystallography Open Database"}, "ground_state": {"method": "r²SCAN", "program": "dft", "energy_above_hull_meV_per_atom": 25, "magnetic_order": "antiferromagnetic"}, "notes_on_the_results": {"notes": ["In the calculated order, spins are parallel out to 5.28 Å, and opposed in all of the Cu–Cu pairs at 5.89 Å and in all at 7.91 Å. The real crystal's pattern can be another.", "It is an altermagnet, of g-wave type. No translation or inversion takes one spin's atoms to the other's, but a twofold screw rotation does. So the two spins' bands are split, with a sign that changes across four surfaces through Γ. Of the orders that were searched, the best that isn't an altermagnet lies within 0.5 meV per Cu of it, which is too close to rank. That compares the best order of each sort on the structure and k-points of the search's rougher runs, and so leaves out what each gains by relaxing. Some planes of its magnetic atoms lie 5.9 Å apart, and with the spins reversed in every other period across those it would be no altermagnet. With no atom moved, that order lies 3 meV per Cu higher. The energy that is given for the best other order counts that one too.", "The splittings leave out spin–orbit coupling, and are between each band and the same band of the other spin at its k-point. The largest splitting found in the top 1 eV of the filled states is 0.040 eV, between −0.81 and −0.77 eV from the valence top, at a point near k = (0.33, 0.17, 0.5). Bands are paired in order of energy, which understates a splitting where they cross. Here k is in the reciprocal axes of the conventional cell.", "The remaining notes are on the crystal's structure and ground state.", "Without a U, the gap in r²SCAN of a compound with moments on an open d shell can be several times too narrow."]}, "run_times": {"this_property": ["r²SCAN single point (24 atoms, 24 k-points, spin-polarised): 34 s on 4 vCPUs (AMD EPYC).", "r²SCAN single point (48 atoms, 12 k-points, spin-polarised): 47 s on 16 vCPUs (AMD EPYC).", "Together these used 15 vCPU-minutes."]}}